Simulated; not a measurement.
{"formula": "Y2MgRh4Ge3", "space_group": "P-4m2", "property": "electric field gradients and quadrupole couplings", "method": {"name": "r²SCAN", "program": "dft", "known_error": "In our tests on 74 crystals, 83 quadrupole couplings of various elements lay typically 10% from the measured ones, and within 25% four times in five, though small ones can be far off."}, "notes": ["The gradients are for atoms at rest. Vzz is the tensor's principal value of largest size. A coupling is the size of eQVzz/h, for the isotope's tabulated quadrupole moment Q (Stone, IAEA, INDC(NDS)-0833, 2021). A site's number counts its element's sites in the structure's order."], "caution": "Some of these results are doubtful; see the notes after them.", "values": {"sites": {"Y": {"Vzz_1e21_V_per_m2": 3.02, "asymmetry": 0.1}, "Mg": {"Vzz_1e21_V_per_m2": -0.25, "asymmetry": 0.0, "Vzz_axis": "along c", "isotope": "25Mg", "quadrupole_coupling_size_MHz": 1.23, "highest_NQR_line_MHz": 0.368}, "Rh1": {"Vzz_1e21_V_per_m2": 2.98, "asymmetry": 0.0}, "Rh2": {"Vzz_1e21_V_per_m2": 3.19, "asymmetry": 0.0}, "Rh3": {"Vzz_1e21_V_per_m2": 8.24, "asymmetry": 0.11}, "Ge1": {"Vzz_1e21_V_per_m2": -1.53, "asymmetry": 0.0, "isotope": "73Ge", "quadrupole_coupling_size_MHz": 7.25, "highest_NQR_line_MHz": 1.21}, "Ge2": {"Vzz_1e21_V_per_m2": -4.94, "asymmetry": 0.11, "isotope": "73Ge", "quadrupole_coupling_size_MHz": 23.4, "highest_NQR_line_MHz": 3.9}}}, "structure": {"cell": {"a": 4.082, "c": 10.659}, "sites": [["Y", "2g", 0, 0.5, 0.2571], ["Mg", "1a", 0, 0, 0], ["Rh", "1c", 0.5, 0.5, 0.5], ["Rh", "1d", 0, 0, 0.5], ["Rh", "2g", 0, 0.5, 0.8546], ["Ge", "1b", 0.5, 0.5, 0], ["Ge", "2g", 0, 0.5, 0.6273]], "relaxed_in": "r²SCAN", "starting_structure": "a calculated one from the Alexandria database"}, "ground_state": {"method": "r²SCAN", "program": "dft", "energy_above_hull_meV_per_atom": 39, "magnetic_order": "none"}, "notes_on_the_results": {"notes": ["At Y, Rh1, Rh2, Rh3, Ge1 and Ge2, a coarser mesh of k-points may change the gradient by up to a quarter, or by 0.04 × 10²¹ V/m² where it is small."]}, "run_times": {"this_property": ["r²SCAN single point with electric field gradients (10 atoms, 2,250 k-points): 30 s on 16 vCPUs (AMD EPYC).", "r²SCAN single point with electric field gradients (10 atoms, 1,024 k-points): 42 s on 4 vCPUs (AMD EPYC).", "Together these used 11 vCPU-minutes."]}}